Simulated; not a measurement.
{"formula": "InSnO2F", "space_group": "P4mm", "property": "relaxed structure and formation energy", "method": {"name": "r²SCAN+rVV10", "program": "dft", "known_error": "On layered crystals in our tests, it missed measured formation enthalpies by 0.08 eV per atom and volumes by 1.9% on average. Its competing phases and elements may have used one too. Put on one zero, their energies agreed within 0.13 meV per atom in nine of ten, but about one magnetic run in fifty ended in another state."}, "notes": ["A learned potential took the relaxation's first steps, and DFT finished it. No distortion of lower symmetry was looked for, except any that an order of spins or orbitals brings, so the crystal may be unstable against one.", "The values with spin–orbit coupling rest on a further run, with no atom moved. All the others leave it out.", "The hull is built from a list of measured and predicted phases of these elements, in the same method. Most of those were relaxed by a learned potential and then loosely by DFT, which in a few left the potential's cell as it was.", "Our list of phases has no other structure of this formula, so none was compared.", "The gap of an oxide of Zn, Cd, In or tetravalent Sn in r²SCAN+rVV10 is often half the real one."], "values": {"formation_energy_eV_per_atom": -1.901, "energy_above_hull_meV_per_atom": 100, "cohesive_energy_eV_per_atom": 4.44, "band_gap_eV": 1.97, "gap_is_direct": false, "least_direct_gap_eV": 2.62, "density_g_per_cm3": 6.22, "volume_Å3_per_atom": 15.19, "magnetic_order": "none", "formation_energy_with_spin_orbit_eV_per_atom": -1.894, "band_gap_with_spin_orbit_eV": 1.96, "least_direct_gap_with_spin_orbit_eV": 2.61, "dimensions_of_bonding": 2, "is_polar": true, "nearest_neighbours_Å": {"In–F": 2.04, "In–O": 2.11, "Sn–O": 2.31}, "neighbours": {"In": "1 F at 2.04 Å and 4 O at 2.11 Å [InFO₄ square pyramid]", "Sn": "4 O at 2.31 Å [SnO₄, all to one side, with angles of 75 and 119°]", "O": "2 In at 2.11 Å and 2 Sn at 2.31 Å", "F": "1 In at 2.04 Å"}, "shortest_distances_of_other_pairs_Å": {"In–Sn": 3.39, "In–In": 3.97, "Sn–Sn": 3.97}, "lowest_mixture_of_other_formulas": [{"formula": "InOF", "space_group": "Fddd", "share_of_atoms": 0.6, "formation_energy_eV_per_atom": -2.357, "structure_is_from": "the Materials Project"}, {"formula": "SnO2", "space_group": "P4_2/mnm", "share_of_atoms": 0.3, "formation_energy_eV_per_atom": -1.953, "structure_is_from": "the Materials Project"}, {"formula": "Sn", "share_of_atoms": 0.1}], "energy_above_that_mixture_meV_per_atom": 100}, "structure": {"cell": {"a": 3.966, "c": 4.829}, "sites": [["In", "1a", 0, 0, 0], ["Sn", "1b", 0.5, 0.5, 0.3931], ["O", "2c", 0.5, 0, 0.1491], ["F", "1a", 0, 0, 0.5771]], "relaxed_in": "r²SCAN+rVV10", "before_relaxation": {"source": "a calculated one from the Open Quantum Materials Database", "space_group": "P4mm", "cell": {"a": 3.995, "c": 4.711}, "sites": [["In", "1a", 0, 0, 0], ["Sn", "1b", 0.5, 0.5, 0.4015], ["O", "2c", 0.5, 0, 0.1458], ["F", "1a", 0, 0, 0.5623]]}}, "notes_on_the_results": {"notes": ["Through its 4 O and 1 F, In shares edges with 4 Sn, and corners with 4 In (In–O–In 140°). Through its 4 O, Sn shares edges with 4 In, and corners with 4 Sn (Sn–O–Sn 119°).", "The strongest bonds, judged by their lengths, form layers, and the shortest contact between those is In–F at 2.79 Å. The longer bonds between the layers would make it count as three-dimensional if all were about 0.1 Å shorter, so calling it layered says little about how firmly the layers hold.", "The formation energy is relative to fcc In, grey Sn, O₂ molecules and F₂ molecules.", "No moments survive from a start with parallel spins.", "The band gap is indirect, from R to Z. The least direct gap lies at Z."]}, "run_times": {"relaxation_and_ground_state": ["The learned potential PET-MAD, first guess at the structure, which DFT may not use (5 atoms): 11 s on 4 vCPUs (Intel Xeon).", "r²SCAN+rVV10 single point, 2 runs (5 atoms): 7 s (72 k-points) and 8 s (108 k-points, spin-polarised) on 4 vCPUs (AMD EPYC).", "r²SCAN+rVV10 relaxation, 2 runs (5 atoms): 9 s (108 k-points, 7 steps) and 10 s (490 k-points, 2 steps) on 4 vCPUs (AMD EPYC).", "r²SCAN+rVV10 single point with band energies, 2 runs (5 atoms, 108 k-points): 7 s (bands at 23 k-points) and 10 s (bands at 98 k-points) on 4 vCPUs (AMD EPYC).", "r²SCAN+rVV10+SOC single point with band energies (5 atoms, 72 k-points, bands at 10 k-points): 11 s on 4 vCPUs (AMD EPYC).", "Together these used 4.9 vCPU-minutes."]}}